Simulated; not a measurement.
{"formula": "GeSb", "space_group": "C2/m", "property": "lattice thermal conductivity", "of": {"temperature_K": 600}, "method": {"name": "the phonons' Boltzmann equation with three-phonon, four-phonon and isotope scattering, and wave-like tunnelling between branches, on forces from r²SCAN+rVV10", "program": "The DFT code, phono3py 4.13 and FourPhonon 1.3, with our own scripts for the force constants", "known_error": "In our test of r²SCAN+rVV10 near 300 K on 14 crystals of layers or chains, and none of molecules, it was typically a factor of 1.4 from the measured value, and mostly too high."}, "notes": ["The conductivity is a mean over directions, for the perfect lattice as it is at 0 K, whether or not that survives to this temperature.", "The force constants were fitted to the forces in 118 randomly displaced supercells, with Born charges found by perturbation theory with r²SCAN.", "Across weak bonds the value is the least sure: in three layered crystals, other random supercells moved it by 11 to 24%, and the ratio of the best direction to the worst by up to 37%.", "The strongest bonds set the cubic forces' share, which says little of a loosely held atom.", "The carriers' medians are weighted by the heat that each mode carries, and that of the free path needn't be the product of the other two. These medians follow whichever modes still carry the heat, so more scattering can raise them.", "The carriers' speed along a direction is only its part that way, and the figures that name no direction are of the mean.", "Branches are counted from the lowest at each wavevector.", "The phonons' mesh has 630 wavevectors, and a listed mode's share of the heat is that of all its equivalent wavevectors together. The modes nearest Γ also stand for the longer waves that the mesh misses, so their shares, and those of the lowest frequencies, depend on the mesh.", "Tunnelling between branches is in the conductivity, and is left out of the shares of the heat and of the medians.", "An element's sites are numbered in the order in which the structure lists them.", "Wavevectors q are in the reciprocal axes of the conventional cell.", "The values leave out spin–orbit coupling."], "caution": "The crystal's structure or ground state is in some doubt; see the notes after the results.", "values": {"conductivity_W_per_m_K": 3.3, "conductivity_by_axis_W_per_m_K": {"a": 1.7, "b": 5.9, "c": 2.1}, "principal_conductivities_W_per_m_K": [1.1, 3.0, 5.9], "isotopically_pure_conductivity_W_per_m_K": 3.4, "conductivity_in_100_nm_grains_W_per_m_K": 2.2, "conductivity_by_axis_within_one_100_nm_grain_W_per_m_K": {"a": 1.1, "b": 4.1, "c": 1.3}, "frequency_below_which_heat_is_carried_in_100_nm_grains_cm-1": {"50%": 47, "90%": 82}, "percent_of_heat_by_the_lowest_three_branches_in_100_nm_grains": 50, "lattice_thermal_diffusivity_mm2_per_s": 2.3, "isochoric_heat_capacity_MJ_per_m3_K": 1.45, "heat_carriers": {"median_free_path_nm": 32, "median_speed_km_per_s": 1.7, "median_lifetime_ps": 18, "percent_of_heat_capacity_that_carries_half_the_heat": 1.9}, "heat_carriers_along_the_best_direction": {"median_speed_km_per_s": 1.5, "median_lifetime_ps": 15, "percent_of_heat_capacity_that_carries_half_the_heat": 1.9}, "heat_carriers_along_the_worst_direction": {"median_speed_km_per_s": 0.82, "median_lifetime_ps": 19, "percent_of_heat_capacity_that_carries_half_the_heat": 0.65}, "frequency_below_which_heat_is_carried_cm-1": {"50%": 38, "90%": 77}, "percent_of_heat_by_frequency_cm-1": {"0 to 10": 4, "10 to 20": 13, "20 to 30": 20, "30 to 40": 16, "40 to 50": 14, "50 to 60": 9, "60 to 70": 10, "70 to 80": 7, "80 to 90": 4, "over 90": 4}, "percent_of_heat_by_branch": {"1": 17, "2": 22, "3": 22, "4": 8, "5": 4, "6": 4, "7 to 36": 23}, "modes_that_carry_the_most_heat": [{"branch": 3, "at": "q = (0, 1/15, 0)", "equivalent_wavevectors": 2, "frequency_cm-1": 22, "speed_km_per_s": 4.1, "lifetime_ps": 130, "percent_of_heat": 4.7}, {"branch": 3, "at": "q = (0, 1/15, 1/7)", "equivalent_wavevectors": 4, "frequency_cm-1": 26, "speed_km_per_s": 3.8, "lifetime_ps": 62, "percent_of_heat": 3.3}, {"branch": 2, "at": "q = (0, 0, 1/7)", "equivalent_wavevectors": 2, "frequency_cm-1": 8, "speed_km_per_s": 1.9, "lifetime_ps": 300, "percent_of_heat": 2.1}, {"branch": 2, "at": "q = (1/3, 1/15, 0)", "equivalent_wavevectors": 4, "frequency_cm-1": 17, "speed_km_per_s": 2.0, "lifetime_ps": 97, "percent_of_heat": 1.8}, {"branch": 3, "at": "q = (0, 0, 1/7)", "equivalent_wavevectors": 2, "frequency_cm-1": 19, "speed_km_per_s": 3.9, "lifetime_ps": 59, "percent_of_heat": 1.6}, {"branch": 2, "at": "q = (0, 1/15, 1/7)", "equivalent_wavevectors": 4, "frequency_cm-1": 19, "speed_km_per_s": 2.5, "lifetime_ps": 62, "percent_of_heat": 1.4}, {"branch": 3, "at": "q = (1/3, 0, 0)", "equivalent_wavevectors": 2, "frequency_cm-1": 21, "speed_km_per_s": 3.1, "lifetime_ps": 47, "percent_of_heat": 1.3}, {"branch": 3, "at": "q = (1/3, 1/15, 0)", "equivalent_wavevectors": 4, "frequency_cm-1": 35, "speed_km_per_s": 3.7, "lifetime_ps": 21, "percent_of_heat": 1.2}], "heat_capacity_weighted_anharmonic_linewidth_percent_of_frequency": 1.6, "cubic_forces_at_classical_thermal_displacements_percent_of_harmonic": 23, "four_phonon_percent_of_heat_carrying_phonons_scattering": 13, "tunnelling_percent_of_conductivity": 2}, "structure": {"cell": {"a": 16.386, "b": 4.131, "c": 10.156, "beta": 100.24}, "sites": [["Ge", "4i", 0.0643, 0, 0.0836], ["Ge", "4i", 0.2602, 0, 0.7117], ["Ge", "4i", 0.3724, 0, 0.5821], ["Sb", "4i", 0.0288, 0, 0.332], ["Sb", "4i", 0.3408, 0, 0.9622], ["Sb", "4i", 0.3441, 0, 0.316]], "relaxed_in": "r²SCAN+rVV10", "starting_structure": "a calculated one from the Alexandria database"}, "ground_state": {"method": "r²SCAN+rVV10", "program": "dft", "energy_above_hull_meV_per_atom": 53, "magnetic_order": "none"}, "notes_on_the_results": {"notes": ["The direction of the lowest principal value lies 34° from a.", "The conductivity would be 18% higher without four-phonon scattering, and 6% lower in the relaxation-time approximation.", "Our own correction for the longest sound waves, which phono3py's mesh samples poorly, gives 10% of the conductivity.", "The grains' walls are taken to scatter every phonon. The conductivity in grains includes 0.08 W/(m K) of tunnelling, which was calculated again with the walls' scattering added to the modes' widths. The values by axis within one grain include tunnelling.", "By the fitted force constants, the lowest optical mode at Γ is 42 cm⁻¹, with 63% of its kinetic energy on Sb (30% on Sb2 and 20% on Sb1) and 37% on Ge (16% on Ge1 and 10% on Ge2); and the lowest mode of the waves that double the cell, at q = (0, 0, 1/2), is 23 cm⁻¹, moving the atoms mostly along a, with 68% of its kinetic energy on Sb (39% on Sb2 and 18% on Sb1) and 32% on Ge (22% on Ge1). Under 40 cm⁻¹ the fit can be off by tens of cm⁻¹, and can hide a weak instability. A mode can be low because its atoms are heavy, so these shares needn't show which atom is held most loosely.", "A separate calculation of its harmonic spectrum, by frozen waves, found no imaginary mode at its own wavevectors.", "The remaining notes are on the crystal's structure and ground state.", "Learned potentials relaxed some other structures of this formula and put them higher, and DFT didn't calculate them, so one may still be lower.", "In r²SCAN+rVV10, a gap as narrow as this crystal's is often half the real one, or less."]}, "run_times": {"this_property": ["Drawing of randomly displaced supercells: 1 s on 4 vCPUs (AMD EPYC).", "r²SCAN+rVV10 single point, 122 runs: from 11 s (36 atoms, 18 k-points) to 3.0 min (60 atoms, 32 k-points) on 16 vCPUs, summing to 1.7 h.", "r²SCAN DFPT permittivity and Born charges with their ground state (12 atoms, 120 k-points, 450-point k-mesh for the density and further k-points of its own for the field's response): 2.0 min on 16 vCPUs (AMD EPYC).", "phono3py and FourPhonon, phonon Boltzmann transport with three-phonon scattering and randomly sampled four-phonon processes, after a fit of force constants to given forces (12 atoms, 630 three-phonon q-points): 4.2 min on 16 vCPUs (AMD EPYC).", "Together these used 29 vCPU-hours."]}}